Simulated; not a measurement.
{"formula": "CaLaIn", "space_group": "P6_3/mmc", "property": "orbital make-up of the electronic states", "method": {"name": "r²SCAN, with Löwdin's projections of the states", "program": "our DFT code", "known_error": "In our tests on 61 crystals, our DFT code and VASP agreed within 0.05 eV on a centre and 1 point on a share nine times in ten, but another choice of orbitals often changes a share by 10 to 60% of itself, and typically moves a centre by 0.1 eV, or by 0.3 for an early metal's d and 0.7 for a metal's p."}, "notes": ["Our DFT code projects the states on free atoms' orbitals, made orthogonal by Löwdin's method, and our own script averages over energy, so counts and shares are approximate.", "A shell's centre is the mean energy of the middle 80% of its filled states, over all its element's atoms, and its marks are the means around their 10% and 90% points. Its count includes its share of the bonds, so a formally empty shell has one too.", "Energies are from the Fermi level, and states are counted down to −12 eV, or −17 for La 5d, In 5s and In 5p. A shell may have gaps between its marks, so its centre is a mean and needn't be a level. Weight in a distant band can pull a mark far out, and the centre too.", "Densities of states are of both spins, and are converged to about 5%, except beside narrow peaks and in dips. Those at the Fermi level are averaged over about 0.1 eV, so beside a steep edge they take in its tail.", "The rest of the states lies in shells that aren't named, such as most elements' outer s, or in no orbital, as between the atoms. Most metals' empty p shells aren't projected on, so their neighbours' counts and shares take in part of that weight.", "The empty d shell of Ca is projected on for the shares, and not for the counts.", "The d shells of Ca and La are wide enough to take in part of the neighbours' states, so their weight in the filled states and at the Fermi level can be too high.", "The f shell of La is empty in the free atom, so its count is mixed in from other states, and its weight in the filled states and at the Fermi level depends much on the projection.", "These states are calculated without spin–orbit coupling, which would split In 5p."], "values": {"filled_shells": {"La 5d": {"electrons_per_atom": 2.4, "centre_eV": -1.39, "lower_mark_eV": -4.3, "upper_mark_eV": -0.5}, "La 4f": {"electrons_per_atom": 0.1, "centre_eV": -0.81, "lower_mark_eV": -2.5, "upper_mark_eV": -0.3}, "In 5s": {"electrons_per_atom": 1.3, "centre_eV": -5.18, "lower_mark_eV": -5.7, "upper_mark_eV": -4.4}, "In 5p": {"electrons_per_atom": 2.7, "centre_eV": -1.2, "lower_mark_eV": -2.3, "upper_mark_eV": -0.5}}, "states_at_the_fermi_level_per_eV_per_atom": 0.15, "mean_states_per_eV_per_atom_in_ranges_from_the_fermi_level": {"−1.5 to 0 eV": 0.92, "−0.3 to 0 eV": 0.19, "0 to 0.3 eV": 0.27, "0 to 1.5 eV": 1.07}, "shares_at_the_fermi_level_percent": {"La 5d": 41, "In 5p": 28, "Ca 3d": 16, "La 4f": 7, "In 5s": 1, "the rest": 7}, "states_at_the_fermi_level_per_eV_per_atom_of_its_element": {"Ca 3d": 0.074, "La 5d": 0.18, "La 4f": 0.03, "In 5s": 0.004, "In 5p": 0.13}}, "structure": {"cell": {"a": 5.603, "c": 7.108}, "sites": [["Ca", "2a", 0, 0, 0], ["La", "2c", "1/3", "2/3", 0.25], ["In", "2d", "1/3", "2/3", 0.75]], "relaxed_in": "r²SCAN", "starting_structure": "a calculated one from the Open Quantum Materials Database"}, "ground_state": {"method": "r²SCAN", "program": "our DFT code", "energy_above_hull_meV_per_atom": 0, "magnetic_order": "none"}, "notes_on_the_results": {"notes": ["Within 1.5 eV of the Fermi level the density of states, per eV and atom and averaged over about 0.1 eV, is highest (2.54) at the upper end of that range. Within 1.5 eV of the Fermi level it is lowest (0.13) at −0.05 eV."]}, "run_times": {"this_property": ["Our DFT code, r²SCAN single point with density of states, 2 runs (6 atoms, 320 k-points, 1,960-point k-mesh for the density of states): 30 to 31 s each on 4 vCPUs (AMD EPYC).", "Of these, the runs added for the analysis of the shells (methods run: r²SCAN) used 2.0 vCPU-minutes.", "Of these, the runs added for the analysis of the Fermi level (methods run: r²SCAN) used 2.1 vCPU-minutes.", "A calculation may also rest on runs that weren't added for it."]}}